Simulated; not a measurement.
{"formula": "Ag(BF4)2", "space_group": "C2/m", "property": "electric field gradients and quadrupole couplings", "method": {"name": "r²SCAN+rVV10", "program": "dft", "known_error": "In our tests on 74 crystals, none a known magnet or with a U, 83 quadrupole couplings lay typically 10% from the measured ones, but small ones can be far off, and in four salts with nearly degenerate d orbitals Fe's Mössbauer splittings were mostly 1.6 to 3 times too large."}, "notes": ["The gradients are for atoms at rest. Vzz is the tensor's principal value of largest size. A coupling is the size of eQVzz/h, for the isotope's tabulated quadrupole moment Q (Stone, IAEA, INDC(NDS)-0833, 2021). A site's number counts its element's sites in the structure's order.", "The gradients are those of the magnetic state, whose order, uneven filling of the orbitals or slight distortion can give a site a gradient or an asymmetry that the structure's symmetry forbids. Where it makes a site's atoms differ, the largest is given. An NQR line leaves out the hyperfine field of that order, which would split it.", "The remaining notes are on the crystal's structure and ground state.", "Without a U, the gap in r²SCAN+rVV10 of a compound with moments on an open d shell can be several times too narrow.", "r²SCAN+rVV10 can choose the wrong magnetic order, or give one to a crystal that really has none."], "caution": "The crystal's structure or ground state is in some doubt; see the notes after the results.", "values": {"sites": {"Ag": {"Vzz_1e21_V_per_m2": 24.4, "asymmetry": 0.2}, "B": {"Vzz_1e21_V_per_m2": 0.9, "asymmetry": 0.69, "Vzz_axis": "towards a neighbouring F", "isotope": "11B", "quadrupole_coupling_size_MHz": 0.888, "highest_NQR_line_MHz": 0.478}, "F1": {"Vzz_1e21_V_per_m2": 16.2, "asymmetry": 0.62}, "F2": {"Vzz_1e21_V_per_m2": 14.7, "asymmetry": 0.13}, "F3": {"Vzz_1e21_V_per_m2": 17.8, "asymmetry": 0.07}}}, "structure": {"cell": {"a": 8.706, "b": 5.93, "c": 4.756, "beta": 92.8}, "sites": [["Ag", "2a", 0, 0, 0], ["B", "4i", 0.3182, 0, 0.671], ["F", "4i", 0.1465, 0, 0.67], ["F", "4i", 0.3519, 0, 0.3964], ["F", "8j", 0.1334, 0.3076, 0.1838]], "relaxed_in": "r²SCAN+rVV10", "starting_structure": "a calculated one from the Alexandria database"}, "ground_state": {"method": "r²SCAN+rVV10", "program": "dft", "energy_above_hull_meV_per_atom": 11, "magnetic_order": "ferromagnetic", "kind_of_order_is_decided_in_this_method": false}, "notes_on_the_results": {"notes": ["By Löwdin's projections, B's p orbital along the axis of Vzz holds 0.50 electrons, and the two across it 0.52 each on average. These counts move charge from anions to cations, so they compare only between sites with like neighbours, and to about 0.03 electron. In our tests an imbalance of under 0.2 electron followed the gradient poorly.", "The remaining notes are on the crystal's structure and ground state.", "The crystal's relaxation moved far from the starting structure.", "The magnetic order is undecided, since the lowest states are too close to rank with confidence.", "The gap depends on the order: in r²SCAN+rVV10 and on the same k-points, another state, with opposed spins and no net moment, has a gap that is 0.16 eV wider."]}, "run_times": {"this_property": ["r²SCAN+rVV10 single point with electric field gradients (11 atoms, 384 k-points, spin-polarised): 20 s on 16 vCPUs (AMD EPYC).", "r²SCAN+rVV10 single point (11 atoms, 384 k-points, spin-polarised): 22 s on 16 vCPUs (AMD EPYC).", "Together these used 11 vCPU-minutes."]}}